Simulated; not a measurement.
{"formula": "BaDy2O4", "space_group": "Pnma", "property": "electronic permittivity and Born charges", "method": {"name": "HSE06 perturbation theory, with the ions held, on the structure from r²SCAN", "program": "our DFT code", "known_error": "In our tests of HSE06 on 19 crystals without moments, the electronic permittivity was typically 2% from the measured one, and at worst 35% too low, but no tested crystal had 4f in the core."}, "notes": ["The indices and the reflectance, at normal incidence, hold well below the gap and above the vibrations, and the polarisability is by Clausius and Mossotti's relation. A single permittivity is a mean over directions, and the single index and the reflectance follow from the mean electronic permittivity. The principal indices are listed lowest first, and the birefringence is their spread.", "Tensors have x along a and y in the plane of a and b, and a Born tensor is that of the atom at its site's listed position, with a row for each direction of the field. An element's sites are numbered in the structure's order.", "The structure's stability wasn't tested in HSE06.", "The remaining notes are on the crystal's structure and ground state.", "Dy is calculated as trivalent, with its 4f electrons held in the core, so their moment and levels are left out. Its PAW file is pslibrary's, regenerated with an added f projector that was set by agreement with VASP.", "The gap in r²SCAN is usually too narrow, but the 4f levels that are left out, above all Pr's and Tb's, can really lie inside a wide gap, and make the real one narrower still."], "caution": "Some of these results are doubtful; see the notes after them.", "values": {"electronic_permittivity": 3.85, "refractive_index": 1.96, "principal_refractive_indices": [1.951, 1.956, 1.98], "birefringence": 0.029, "reflectance_below_the_gap": 0.106, "electronic_polarisability_Å3_per_formula_unit": 12.7, "electronic_permittivity_tensor": [[3.81, 0, 0], [0, 3.92, 0], [0, 0, 3.83]], "born_charges_e": [{"site": "Ba", "mean": 2.67, "tensor": [[2.89, 0, 0.09], [0, 2.55, 0], [0.08, 0, 2.58]]}, {"site": "Dy1", "mean": 3.81, "tensor": [[3.51, 0, -0.14], [0, 3.98, 0], [-0.14, 0, 3.95]]}, {"site": "Dy2", "mean": 3.76, "tensor": [[3.58, 0, -0.22], [0, 4.12, 0], [-0.14, 0, 3.58]]}, {"site": "O1", "mean": -2.57, "tensor": [[-2.49, 0, -0.13], [0, -2.74, 0], [0.02, 0, -2.5]]}, {"site": "O2", "mean": -2.56, "tensor": [[-2.92, 0, -0.09], [0, -2.68, 0], [-0.08, 0, -2.09]]}, {"site": "O3", "mean": -2.56, "tensor": [[-2.4, 0, 0.1], [0, -2.72, 0], [0.11, 0, -2.54]]}, {"site": "O4", "mean": -2.55, "tensor": [[-2.17, 0, 0.28], [0, -2.51, 0], [0.41, 0, -2.98]]}]}, "structure": {"cell": {"a": 10.405, "b": 3.453, "c": 12.108}, "sites": [["Ba", "4c", 0.2471, 0.25, 0.149], ["Dy", "4c", 0.0742, 0.25, 0.389], ["Dy", "4c", 0.0777, 0.25, 0.8908], ["O", "4c", 0.0704, 0.25, 0.5744], ["O", "4c", 0.2902, 0.25, 0.8408], ["O", "4c", 0.3841, 0.25, 0.5181], ["O", "4c", 0.4817, 0.25, 0.2828]], "relaxed_in": "r²SCAN", "starting_structure": "a calculated one from the Materials Project"}, "ground_state": {"method": "r²SCAN", "program": "our DFT code", "energy_above_hull_meV_per_atom": 0, "magnetic_order_without_4f_moments": "none"}, "notes_on_the_results": {"notes": ["The field's k-mesh was a little too coarse. So HSE06's response is corrected by two thirds of the change that r²SCAN shows from that mesh to a converged one, since HSE06's electronic permittivity changed by about that share in our tests. Uncorrected, the mean electronic permittivity is 3.80.", "The remaining notes are on the crystal's structure and ground state.", "Learned potentials relaxed some other structures of this formula and put them higher, and DFT didn't calculate them, so one may still be lower."]}, "run_times": {"this_property": ["Our DFT code, HSE06 single point (28 atoms, 6 k-points): 76 s on 16 vCPUs (AMD EPYC).", "Our DFT code, HSE06 DFPT permittivity and Born charges with their ground state (28 atoms, 6 k-points): 11 min on 16 vCPUs (AMD EPYC).", "Our DFT code, r²SCAN DFPT permittivity and Born charges with their ground state, 2 runs (28 atoms): 58 s (6 k-points) and 4.2 min (24 k-points, 24-point k-mesh for the field's response in a reduced basis) on 16 vCPUs (AMD EPYC).", "Together these used 4.6 vCPU-hours."]}}